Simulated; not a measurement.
{"formula": "BaDy2MnO5", "space_group": "Pnma", "property": "effective masses", "method": {"name": "r²SCAN+U without spin–orbit coupling or phonons, as the bare bands' conductivity masses, averaged over each edge's carriers at 300 K", "program": "Our DFT code and BoltzTraP2 26.3.1"}, "notes": ["A carrier's mass is the harmonic mean over directions.", "The distance to the next band is the least at one k-point, among the states within 0.1 eV of the edge.", "Real 4f levels, which are left out, can lie within the gap, and then take the place of a band edge.", "The moments are held in their order, which a real crystal may have lost at 300 K. Another order, even of nearly the same energy, can halve or double a heavy mass.", "Values are capped at 50 mₑ. A heavier mass is only rough, and the interpolation's noise can make it far too light.", "These masses can depend strongly on the U, and with the same U two codes differed by a quarter in one of our tests. Real carriers in such a crystal may hop as small polarons, which are left out.", "Coordinates of k are in the reciprocal axes of the conventional cell.", "The remaining notes are on the crystal's structure and ground state.", "Dy is calculated as trivalent, with its 4f electrons held in the core, so their moment and levels are left out. Its PAW file is pslibrary's, regenerated with an added f projector that was set by agreement with VASP.", "In our tests on oxides of divalent Mn or Ni, the gap in r²SCAN with a U was mostly too narrow, by up to 1.8 eV.", "r²SCAN+U can choose the wrong magnetic order, or give one to a crystal that really has none."], "caution": "Some of these results are doubtful; see the notes after them.", "values": {"electron_mass_mₑ": 1.4, "electron_masses_by_direction_mₑ": {"along c": 0.81, "along b": 1.1, "along a": "over 50"}, "electron_density_of_states_mass_mₑ": 1.9, "effective_density_of_conduction_states_at_300_K_per_cm3": 6.7e+19, "conduction_bottom_at": "zone-boundary point k = (0.5, 0, 0)", "distance_to_the_next_conduction_band_of_its_spin_eV": 0.51, "hole_mass_mₑ": 5.4, "hole_masses_by_direction_mₑ": {"along b": 1.9, "along c": 44, "along a": "over 50"}, "hole_density_of_states_mass_mₑ": 7.6, "effective_density_of_valence_states_at_300_K_per_cm3": 5.3e+20, "valence_top_at": "Γ", "distance_to_the_next_valence_band_of_its_spin_eV": 0.0}, "structure": {"cell": {"a": 12.4, "b": 5.75, "c": 7.126}, "sites": [["Ba", "4c", 0.1006, 0.25, 0.0819], ["Dy", "4c", 0.2066, 0.25, 0.6243], ["Dy", "4c", 0.4257, 0.25, 0.9012], ["Mn", "4c", 0.3479, 0.25, 0.3087], ["O", "4c", 0.3989, 0.25, 0.5786], ["O", "8d", 0.0649, 0.4991, 0.6639], ["O", "8d", 0.2243, -0.0007, 0.3624]], "relaxed_in": "r²SCAN+U (U = 1.7 eV on Mn)", "starting_structure": "a measured one from the Crystallography Open Database"}, "ground_state": {"method": "r²SCAN+U", "program": "our DFT code", "energy_above_hull_meV_per_atom": 0, "magnetic_order_without_4f_moments": "antiferromagnetic"}, "notes_on_the_results": {"notes": ["Electrons, whose edge lies at the zone-boundary point k = (0.5, 0, 0): 0.81 mₑ along c, 1.15 along b and 61 along a, with a harmonic mean of 1.41. Their density-of-states mass, with all bands and valleys, is 1.92 mₑ. At the edge's own wavevector, the next band of its spin lies 0.53 eV higher. Among the states within 0.1 eV of the edge, that vertical distance falls to about 0.51 eV.", "The valence band comes within 0.02 eV of its top at the zone-boundary point k = (0.5, 0, 0) too.", "Holes, whose edge lies at Γ: 1.90 mₑ along b, 44.5 along c and 160 along a, with a harmonic mean of 5.41. Their band comes within 0.02 eV of that edge at the zone-boundary point k = (0.5, 0, 0), where the gap counts as direct. Their density-of-states mass, with all bands and valleys, is 7.62 mₑ. At the edge's own wavevector, the next band of its spin lies 0.06 eV lower. Among the states within 0.1 eV of the edge, that vertical distance falls to zero.", "The remaining notes are on the crystal's structure and ground state.", "In rougher runs, whose k-points may differ, another magnetic order lies level with the one that is given, and has a gap in r²SCAN+U that is about 0.3 eV wider."], "on_the_method": {"known_error": "We have no test on magnets or on bands as narrow as its holes', whose masses depend strongly on the functional and the U, and whose real carriers often hop as small polarons."}}, "run_times": {"this_property": ["Our DFT code, r²SCAN+U single point with band energies, 5 runs (36 atoms, 80 k-points, spin-polarised): from 75 s (bands at 28 k-points) to 8.4 min (bands at 320 k-points) on 16 vCPUs (AMD EPYC), summing to 23 min.", "BoltzTraP2, band interpolation and Boltzmann transport (36 atoms, 6 bands, 218 irreducible k-points): 3 s on 4 vCPUs (AMD EPYC).", "Together these used 6.2 vCPU-hours."]}}